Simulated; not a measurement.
{"property": "core-level binding energies and their shifts (XPS)", "surface": "α-quartz SiO₂(0001) with 9.7 geminal silanols per nm²", "species": "F2 (fluorine), after a reaction on the surface. It is split into FHO (with OH from the slab, with no bond to the surface) and F (bonded to the surface's Si). Within the adsorbate 1 F–F bond opened. Within the slab 1 Si–O bond opened.", "structure_from": "r²SCAN+rVV10 in our DFT code relaxed it, after a search with a learned potential. That search was for the whole adsorbate and met this product on the way, so other products may lie lower, and the barrier to it wasn't calculated. In that functional it lies at -1.86 eV from the clean slab and the free adsorbate.", "series": ["Core levels of the products of the adsorption of fluorinating gases on α-quartz SiO₂(0001) with 9.7 geminal silanols per nm², changing the gas", "Core levels of the products of the adsorption of F2 on hydroxylated SiO₂, changing its form and face"], "slab": "The slab was cut from the bulk crystal, with five planes of Si. Its lowest layers are held at the bulk's places, and their cut bonds are capped with OH. Its top was annealed with the learned potential PET-MAD-S 1.6, and r²SCAN+rVV10 then chose among several forms. Here its cell has 35 Si, 84 O, 28 H and 2 F in all, on 1.44 nm², which makes 0.70 of the added species per nm².", "definition": "A binding energy is the energy that takes one electron out of that atom's core shell, with the other electrons relaxed and the nuclei held, as in the main line of an X-ray photoelectron spectrum (XPS). It counts from the clean face's vacuum level, with the substrate's own lines held where they are on the clean face, as spectra are aligned in practice. A measured spectrum counts from the sample's Fermi level, and so lies several eV lower, so it's the distances between the lines here, the substrate's included, that compare with one. A shift is this line less the other, so that a positive one is a higher binding energy. Its initial-state part is the change in the depth of the shell's Kohn–Sham level without a hole, and its final-state part is the rest, which is negative where the hole is better screened. Satellites, multiplets and vibrations are left out.", "method": "Plane-wave PAW DFT in VASP 6.6.1, in r²SCAN, HSE06 and PBEsol, all on that one structure, with a cutoff of 450 eV, real-space projectors, Gaussian smearing of 0.05 eV, the Γ point, and the Coulomb kernel cut off across the vacuum. The PAW files are Si_GW, O, H and F. Each energy is the difference of two self-consistent total energies, with and without the hole (ΔSCF). The hole is spherical and has no spin, and the rest of the core is frozen. The runs have no spin. The electron leaves the slab. Our own classical correction turns the thin slab, with a hole in every cell, into a thick solid with one hole. It treats the hole as a charge in a layered dielectric (after Komsa and Pasquarello, Phys. Rev. Lett. 110, 095505, 2013), whose permittivity is the slab's own answer to a field in r²SCAN. With a hole the bands' fillings are held, with few or no empty bands, so VASP's warnings of too few bands and of their order are expected. The energy is minimised until a step gains under 3 meV, or for at most 16 steps (twice, if those still gain over 30), in PBEsol from the ground state's orbitals, and then in each other functional from the last one's. That aims at the state which grows out of the ground state, though where the hole pulls an empty level down, electrons can drift into it. Charges are Bader's, from critic2, and count the hole's own. They're only a rough guide to a shift, since a hole makes its atom's basin swell, and the border between two atoms of one element moves easily. So a species' gain of Bader electrons overstates what the hole draws from the slab, most of all where its atom is bonded to the surface. A bond here is a distance within about 0.4 Å of the sum of two covalent radii.", "scale": "The calculation gives only differences, so each functional is made to match one measured line of each element, which no shift depends on: F 1s at 694.31 eV in HF gas (as given by Beach, 1985); Si 2p3/2 at 107.1 eV in SiH4 gas (our estimate from the 107.3 eV that Ozaki et al., 2016 give for Si 2p, which we take for the doublet's centre); O 1s at 539.9 eV in H2O gas (as given by Ozaki et al., 2016).", "known_errors": "Our lab check was on OH, water and small molecules on oxides, half of them on TiO₂. r²SCAN missed 14 measured shifts between two lines of one element in one sample by 0.30 eV on average, or 11% of their mean size (HSE06 by 0.31 eV and PBEsol by 0.29 eV), and by 1.1 at most, and had the right sign in 14 of the 14 of 0.2 eV or more. It missed 4 distances between lines of unlike elements by 0.34 eV on average, or 0.16% (HSE06 by 0.26 eV and PBEsol by 0.53 eV), and by 0.5 at most. That met our own marks. It had no case like this one, with such a species on this sort of substrate, so these values' errors may be larger. On the molecules by which we chose the PAW files, r²SCAN's shifts differed on average from those of all-electron PySCF, whose whole core relaxes, by 0.03 eV for F (3%; 8 molecules; 0.01 eV in the final-state part alone), 0.18 eV for Si (7%; 6 molecules; 0.11 eV in the final-state part alone) and 0.03 eV for O (2%; 8 molecules; 0.05 eV in the final-state part alone). In tests on a few insulators and semiconductors, a line moved by 0.03 eV on average and 0.16 at most with the holes twice as far apart, at the same coverage (21 holes, in PBEsol); by 0.03 eV on average and 0.10 at most with a thicker slab (9 holes, in PBEsol); by 0.01 eV on average and 0.08 at most with a finer k-mesh (15 holes, in PBEsol); by 0.03 eV on average and 0.13 at most with a cutoff of 600 eV and exact projectors (9 holes, in r²SCAN). Between our thin slabs of one compound, the distance of the substrate's own lines from each other varies by up to about 0.4 eV (0.7 in SrTiO₃). No shift of a surface species from a free molecule was checked against measurements, and such a one also has the error of the face's vacuum level. The lines are for this coverage, and include the field of the species in the other cells. In three PBEsol tests outside metals, a quarter of the coverage moved a line by 0.14 to 0.37 eV, or 14 to 27% of the species' change to the vacuum level. A line also depends on its structure: bonds 0.02 Å shorter moved one molecule's Hf 4f by 0.22 eV.", "substrate": {"about": "Its own lines are of a hole on one atom near the clean slab's middle, which is only 5 Å under its outermost atoms, moved by their initial-state shifts to the mean of that element's atoms there.", "binding_energy_eV": {"Si 2p3/2": {"r²SCAN": 108.69, "HSE06": 108.74, "PBEsol": 108.44}, "O 1s": {"r²SCAN": 538.0, "HSE06": 537.98, "PBEsol": 537.98}}, "electronic_permittivity_in_the_slab's_middle_in_r²SCAN": 2.4, "change_of_the_vacuum_level_from_the_clean_face's_in_r²SCAN_eV": 0.11}, "lines": [{"line": "F 1s", "atom": "F1", "which_is": "F, bonded to Si of the surface", "atoms_like_it_with_itself": 1, "bond_lengths_ang": {"surface Si": [1.58]}, "height_over_the_clean_face's_outermost_heavy_atom_ang": -0.4, "binding_energy_eV": {"r²SCAN": 692.62, "HSE06": 692.57, "PBEsol": 692.52}, "shifts": [{"from": "free F2's F bonded to F", "eV": {"r²SCAN": -4.12, "HSE06": -4.17, "PBEsol": -4.33}, "initial-state_part_in_r²SCAN_eV": -2.47, "final-state_part_in_r²SCAN_eV": -1.65}], "in_r²SCAN": {"bader_charge_without_and_with_the_hole_e": [-0.84, -0.02], "species'_gain_of_bader_electrons_with_the_hole": 0.17, "correction_for_the_hole's_images_already_included_eV": 2.31}}, {"line": "F 1s", "atom": "F2", "which_is": "F, bonded to O of the surface", "atoms_like_it_with_itself": 1, "bond_lengths_ang": {"surface O": [1.44]}, "hydrogen_bonds": ["accepted from O, 1.83 Å from the H"], "height_over_the_clean_face's_outermost_heavy_atom_ang": 1.9, "rerun": "So r²SCAN and HSE06 were run again from r²SCAN's own ground state, which stops sooner, with less of that transfer, and those are the values here. Where a transfer is real, the first value may be the better one. PBEsol's correction for the images takes the new dipole too. At first r²SCAN gave 692.42 eV.", "doubt": "Its energy was slow to settle, probably as electrons drifted into a level that the hole pulls down. So every functional's value may include some or all of that transfer, and a measured line may be split, or lie higher. ", "binding_energy_eV": {"r²SCAN": 692.88, "HSE06": 693.13, "PBEsol": 692.74}, "shifts": [{"from": "free F2's F bonded to F", "eV": {"r²SCAN": -3.87, "HSE06": -3.61, "PBEsol": -4.11}, "initial-state_part_in_r²SCAN_eV": -1.25, "final-state_part_in_r²SCAN_eV": -2.62}], "in_r²SCAN": {"bader_charge_without_and_with_the_hole_e": [-0.23, 0.2], "species'_gain_of_bader_electrons_with_the_hole": 0.58, "correction_for_the_hole's_images_already_included_eV": 2.39}}, {"line": "Si 2p3/2", "atom": "Si3", "which_is": "surface Si bonded to 3 O, and to F of the species", "atoms_like_it_with_itself": 1, "bond_lengths_ang": {"O": [1.61, 1.61, 1.62], "species F": [1.58]}, "height_over_the_clean_face's_outermost_heavy_atom_ang": -1.1, "binding_energy_eV": {"r²SCAN": 109.18, "HSE06": 109.23, "PBEsol": 108.91}, "shifts": [{"from": "the substrate's own line", "eV": {"r²SCAN": 0.49, "HSE06": 0.5, "PBEsol": 0.48}, "initial-state_part_in_r²SCAN_eV": 0.15, "final-state_part_in_r²SCAN_eV": 0.34}], "in_r²SCAN": {"bader_charge_without_and_with_the_hole_e": [3.23, 3.52], "correction_for_the_hole's_images_already_included_eV": 2.26}}, {"line": "O 1s", "atom": "O4", "which_is": "surface O bonded to H, and to F of the species", "atoms_like_it_with_itself": 1, "bond_lengths_ang": {"H": [0.99], "species F": [1.44]}, "hydrogen_bonds": ["donated to O, 1.85 Å from the H"], "height_over_the_clean_face's_outermost_heavy_atom_ang": 1.6, "rerun": "So r²SCAN and HSE06 were run again from r²SCAN's own ground state, which stops sooner, with less of that transfer, and those are the values here. Where a transfer is real, the first value may be the better one. PBEsol's correction for the images takes the new dipole too. At first r²SCAN gave 540.03 eV.", "doubt": "Its energy was slow to settle, probably as electrons drifted into a level that the hole pulls down. So every functional's value may include some or all of that transfer, and a measured line may be split, or lie higher. ", "binding_energy_eV": {"r²SCAN": 540.4, "HSE06": 540.82, "PBEsol": 540.11}, "shifts": [{"from": "the substrate's own line", "eV": {"r²SCAN": 2.39, "HSE06": 2.84, "PBEsol": 2.13}, "initial-state_part_in_r²SCAN_eV": 2.19, "final-state_part_in_r²SCAN_eV": 0.2}], "in_r²SCAN": {"bader_charge_without_and_with_the_hole_e": [-0.48, -0.33], "correction_for_the_hole's_images_already_included_eV": 2.33}}], "agreement_of_the_functionals": {"shifts_whose_sign_they_agree_on": 4, "shifts_whose_sign_they_disagree_on": 0, "their_mean_span": "0.36 eV, or 13% of the shifts' mean size"}, "clean_face's_top_atoms'_binding_energies_in_r²SCAN_eV": ["O bonded to H and Si, 0.3 Å deep: 538.32", "Si bonded to 4 O, 1.0 Å deep: 108.69", "O bonded to 2 Si, 1.5 Å deep: 538.17", "O bonded to 2 Si, 2.3 Å deep: 538.12", "Si bonded to 4 O, 2.8 Å deep: 108.73"], "structure": {"about": "In Å, with z along the outward normal. The atoms with lines are numbered, and the rest of the species and the slab's nearest atoms follow.", "cell_ang": [[12.878, 0.0, 0.0], [-6.439, 11.153, 0.0], [0.0, 0.0, 22.0]], "atoms": ["F1 0.00 0.00 0.00", "F2 1.59 -0.18 2.30", "Si3 -0.47 1.35 -0.68", "O4 1.67 -1.58 1.96", "H 0.79 -1.70 1.54", "O -1.35 1.03 -1.98", "O 0.87 2.13 -1.12", "O -1.33 2.23 0.38", "H 2.88 0.30 1.09", "H -2.28 2.04 0.40", "O -0.27 -2.87 0.56", "O 3.56 0.66 0.50", "H -0.94 3.99 0.30", "Si -2.37 -0.14 -2.45", "Si 1.34 3.01 -2.40", "H -1.23 -2.84 0.45", "O -2.77 -0.97 -1.13", "O 1.81 -2.59 -1.10", "O 0.97 -1.04 -3.06", "O 0.04 3.71 -3.06", "Si 0.61 -3.56 -0.62", "H 4.60 -2.45 0.28", "O -0.50 4.83 0.08"]}, "run_times": ["the ground state of a slab in VASP, in PBEsol and then r²SCAN and then HSE06, with its answer to a field (149 atoms): 1,098 s on 16 vCPUs (AMD EPYC).", "a core hole of a slab in VASP, in PBEsol and then r²SCAN and then HSE06, 4 runs (149 atoms): 1,000 to 2,034 s each on 16 vCPUs (AMD EPYC, Intel Xeon).", "a core hole of a slab in VASP, in r²SCAN and then HSE06, 2 runs (149 atoms): 2,647 to 2,701 s each on 16 vCPUs (AMD EPYC)."]}